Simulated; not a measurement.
{"formula": "Sc3Ru2Ge3", "space_group": "Cmcm", "property": "electric field gradients and quadrupole couplings", "method": {"name": "r²SCAN", "program": "dft", "known_error": "In our tests on 74 crystals, 83 quadrupole couplings of various elements lay typically 10% from the measured ones, and within 25% four times in five, though small ones can be far off."}, "notes": ["The gradients are for atoms at rest. Vzz is the tensor's principal value of largest size. A coupling is the size of eQVzz/h, for the isotope's tabulated quadrupole moment Q (Stone, IAEA, INDC(NDS)-0833, 2021). A site's number counts its element's sites in the structure's order."], "caution": "Some of these results are doubtful; see the notes after them.", "structure": {"cell": {"a": 4.128, "b": 10.341, "c": 13.252}, "sites": [["Sc", "4c", 0, 0.1527, 0.25], ["Sc", "8f", 0, 0.422, 0.113], ["Ru", "8f", 0, 0.2856, 0.5838], ["Ge", "4c", 0, 0.8429, 0.25], ["Ge", "8f", 0, 0.1109, 0.0429]], "relaxed_in": "r²SCAN", "starting_structure": "a guess, made by putting other elements into another crystal's structure, and relaxing or resizing it with learned potentials"}, "values": {"sites": {"Sc1": {"Vzz_1e21_V_per_m2": 3.51, "asymmetry": 0.85, "Vzz_axis": "along b", "isotope": "45Sc", "quadrupole_coupling_size_MHz": 18.7, "highest_NQR_line_MHz": 3.69}, "Sc2": {"Vzz_1e21_V_per_m2": -1.73, "asymmetry": 0.59, "Vzz_axis": "at 85° to its shortest bond (to Ge)", "isotope": "45Sc", "quadrupole_coupling_size_MHz": 9.21, "highest_NQR_line_MHz": 1.9}, "Ru": {"Vzz_1e21_V_per_m2": -5.04, "asymmetry": 0.67, "isotope": "101Ru", "quadrupole_coupling_size_MHz": 56.0, "highest_NQR_line_MHz": 15.6}, "Ge1": {"Vzz_1e21_V_per_m2": 2.51, "asymmetry": 0.29, "isotope": "73Ge", "quadrupole_coupling_size_MHz": 11.9, "highest_NQR_line_MHz": 1.97}, "Ge2": {"Vzz_1e21_V_per_m2": -7.93, "asymmetry": 0.71, "isotope": "73Ge", "quadrupole_coupling_size_MHz": 37.6, "highest_NQR_line_MHz": 6.0}}}, "ground_state": {"method": "r²SCAN", "program": "dft", "energy_above_hull_meV_per_atom": 48, "magnetic_order": "none"}, "notes_on_the_results": {"notes": ["At Ru, Ge1 and Ge2, a coarser mesh of k-points may change the gradient by up to a quarter, or by 0.04 × 10²¹ V/m² where it is small.", "Where the asymmetry is near 1, Vzz's sign and axis say little."]}, "run_times": {"this_property": ["r²SCAN single point with electric field gradients, 2 runs (16 atoms): 31 s (324 k-points) and 32 s (648 k-points) on 16 vCPUs (Intel Xeon)."]}}